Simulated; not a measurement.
{"formula": "CsMgMnCl6", "space_group": "C2", "property": "relaxed structure and formation energy", "method": {"name": "r²SCAN+U+rVV10 (U = 1.7 eV on Mn)", "program": "dft", "known_error": "On oxides and halides with a U in our tests, it missed measured formation enthalpies by 0.03 eV per atom and volumes by 2% on average. Its competing phases and elements may have used any of our builds. Put on one zero, their energies agreed within 0.13 meV per atom in nine of ten, but about one magnetic run in fifty ended in another state."}, "notes": ["A learned potential took the relaxation's first steps, and DFT finished it. No distortion of lower symmetry was looked for, except any that an order of spins or orbitals brings, so the crystal may be unstable against one.", "The hull is built from a list of measured and predicted phases of these elements, in the same method. Most of those were relaxed by a learned potential and then loosely by DFT, which in a few left the potential's cell as it was.", "The energies of the metals with a U, and of O₂, F₂ and Cl₂, each have a shift that is fitted to measured formation enthalpies.", "A label such as Cl1 counts that element's sites, in the structure's order.", "The formation energy is relative to bcc Cs, hcp Mg, Mn's fitted energy and Cl₂'s fitted energy.", "Our list of phases has no other structure of this formula, so none was compared.", "In our tests on five chlorides and bromides, the gap in r²SCAN with a U was up to 1.5 eV too narrow.", "r²SCAN+U+rVV10 can choose the wrong magnetic order, or give one to a crystal that really has none."], "caution": "Some of these results are doubtful; see the notes after them.", "structure": {"cell": {"a": 6.513, "b": 10.634, "c": 7.801, "beta": 92.74}, "sites": [["Cs", "2a", 0, 0, 0], ["Mg", "2b", 0, 0.668, 0.5], ["Mn", "2b", 0, 0.3226, 0.5], ["Cl", "4c", 0.1339, 0.4814, 0.6741], ["Cl", "4c", 0.1773, 0.1734, 0.6675], ["Cl", "4c", 0.1901, 0.8054, 0.6963]], "relaxed_in": "r²SCAN+U+rVV10 (U = 1.7 eV on Mn)", "before_relaxation": {"source": "a calculated one from the Alexandria database", "space_group": "C2", "cell": {"a": 6.668, "b": 10.861, "c": 7.859, "beta": 92.35}, "sites": [["Cs", "2a", 0, 0, 0], ["Mg", "2b", 0, 0.672, 0.5], ["Mn", "2b", 0, 0.3274, 0.5], ["Cl", "4c", 0.1213, 0.4833, 0.6748], ["Cl", "4c", 0.174, 0.1827, 0.6657], ["Cl", "4c", 0.1892, 0.8051, 0.696]]}}, "values": {"formation_energy_eV_per_atom": -1.791, "energy_above_hull_meV_per_atom": 52, "band_gap_eV": 0.78, "gap_is_direct": false, "least_direct_gap_eV": 0.83, "density_g_per_cm3": 2.61, "volume_Å3_per_atom": 29.98, "magnetic_order": "ferromagnetic", "kind_of_order_is_decided_in_this_method": false, "net_moment_μB_per_formula_unit": 4.0, "dimensions_of_bonding": 3, "is_polar": true, "nearest_neighbours_Å": {"Mn–Cl": 2.31, "Mg–Cl": 2.41, "Cs–Cl": 3.41}, "neighbours": {"Cs": "6 Cl (2 at 3.41, 2 at 3.42 and 2 at 3.43 Å)", "Mg": "6 Cl (2 at 2.41, 2 at 2.53 and 2 at 2.54 Å) [MgCl₆ octahedron, angles 77 to 106°]", "Mn": "6 Cl (2 at 2.31, 2 at 2.33 and 2 at 2.60 Å) [MnCl₆ octahedron, uneven bonds, angles 84 to 97°]", "Cl1": "1 Mn at 2.31 Å, 1 Mg at 2.54 Å and 1 Cs at 3.41 Å", "Cl2": "1 Mn at 2.33 Å, 1 Mg at 2.53 Å and 1 Cs at 3.43 Å", "Cl3": "1 Mg at 2.41 Å, 1 Mn at 2.60 Å and 1 Cs at 3.42 Å"}, "shortest_distances_of_other_pairs_Å": {"Mg–Mn": 3.65}, "lowest_mixture_of_other_formulas": [{"formula": "Cs2MnCl6", "space_group": "Fm-3m", "share_of_atoms": 0.5, "formation_energy_eV_per_atom": -1.705, "structure_is_from": "the Materials Project"}, {"formula": "MgCl2", "space_group": "R-3m", "share_of_atoms": 0.333, "formation_energy_eV_per_atom": -2.155, "structure_is_from": "the Materials Project"}, {"formula": "MnCl2", "space_group": "R-3m", "share_of_atoms": 0.167, "formation_energy_eV_per_atom": -1.635, "structure_is_from": "the Materials Project"}], "energy_above_that_mixture_meV_per_atom": 52}, "notes_on_the_results": {"notes": ["Through its 6 Cl, Mg shares edges with 3 Mn. Through its 6 Cl, Mn shares edges with 3 Mg. That count leaves out Cs.", "The magnetic order is undecided, since the lowest states are too close to rank with confidence.", "Occupations of the d shells' natural orbitals, out of 1 for each spin, with U = 1.7 eV on Mn: Mn, majority 1.00 × 3, 0.99, 0.61 and minority 0.24, 0.15, 0.06, 0.05 × 2.", "The electrons with a U may settle in several states, and this is the lowest that a search found in this cell.", "The band gap is indirect, from Γ to a point near k = (0, 0.6, 0.5). Both edges of the gap belong to the majority spin. The least direct gap within one spin lies at a point near k = (0, 0.56, 0.5). Here k is in the reciprocal axes of the conventional cell."]}, "run_times": {"relaxation_and_ground_state": ["The learned potential PET-OMat, first guess at the structure, which DFT may not use (9 atoms): 12 s on 4 vCPUs (AMD EPYC).", "r²SCAN+U+rVV10 single point, 7 runs (9 atoms, spin-polarised): from 8 s (3×3×3 k-mesh, light settings) to 37 s (45 k-points) on 4 vCPUs, summing to 2.2 min.", "r²SCAN+U+rVV10 single point, 8 runs (spin-polarised): from 10 s (18 atoms, 24 k-points, light settings) to 34 s (18 atoms, 72 k-points) on 16 vCPUs (Intel Xeon), summing to 2.6 min.", "r²SCAN+U+rVV10 search for the lowest filling of the orbitals, 2 runs (9 atoms, 12 k-points, spin-polarised, light settings): 13 s each on 4 vCPUs.", "r²SCAN+U+rVV10 relaxation (9 atoms, 63 k-points, spin-polarised, 6 steps): 27 s on 16 vCPUs (Intel Xeon).", "r²SCAN+U+rVV10 single point with band energies, 3 runs (9 atoms, 144 k-points, spin-polarised): from 18 s (bands at 15 k-points) to 34 s (bands at 147 k-points) on 16 vCPUs (Intel Xeon), summing to 70 s.", "Together these used 79 vCPU-minutes."]}}